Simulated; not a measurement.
{"material": "Cmcm ScGe(001) on P6₃/mmc AlTi₄N₃(0001)", "family": "joints between two conductors", "design": {"substrate": "AlTi4N3", "film": "ScGe", "fit": 1}, "method": "One abrupt interface between two stoichiometric slabs in vacuum, at 0 K, with the film strained to the substrate. Indices are on the axes of each space group's standard setting. Each crystal was relaxed beforehand in r²SCAN+rVV10 in VASP. The learned potential PET-MAD ranked its faces and endings, and with D3 chose the arrangement, and but for magnetic metals and some other magnets set the film's thinning and inner displacements and each slab's far face, which DFT holds as they are. r²SCAN+rVV10 in our DFT code (PAW, 480 eV, dipole correction) relaxed up to 6 Å on each side of the interface, and the same atoms of each slab alone, for up to three pairs of endings. The values are those of the pair with the highest work of separation less the cost of its two cuts, which is the potential's less what the bare slabs gain in DFT.", "check_against_measurements": {"summary": "The works were compared with published values for 30 pairs. The 6 pairs of solid elements, whose values rest on estimated surface energies, were 0.27 J/m² off (root mean square), but the 24 of a metal on a carbide, nitride or boride, mostly measured as liquid drops and then raised by 28% (the median by which the solid metals' calculated surface energies exceed their liquids' measured surface tensions), were 1.3 J/m² too high on average, and their differences hardly beat predicting none (1.15 against 1.26 J/m²). The work functions of 41 faces, nearly all of elements, were 0.31 eV off, and 0.11 eV too low on average. Works between other compounds, and the distance, are unchecked. About a fifth of the library was added after this comparison: most of its magnets, ordered alloys and semimetals, every crystal of over 24 atoms, and those with Pr, Nd or a noble gas.", "properties": {"work of separation": {"bar": "missed, with an error in a change of 1.18 J/m², against a bar of 0.45 and 1.44 for predicting no change", "least_change_taken_as_resolved": "1.45 J/m²"}, "contact potential": {"bar": "missed, with an error in a change of 0.41 eV, against a bar of 0.30 and 0.82 for predicting no change", "least_change_taken_as_resolved": "0.45 eV"}}}, "warnings": ["Nothing tests how far the two crystals would react in time, or whether this interface could be grown. Other faces, endings or oxygen contents can give very different values."], "substrate": {"formula": "AlTi4N3", "space_group": "P6_3/mmc", "lattice_lengths_A": [2.978, 2.978, 23.392], "face": "(0001)", "cells_in_the_ending": 1, "outer_planes_before_relaxing": "Ti, N at 1.2 Å, Ti at 2.4 Å", "on_the_relaxed_bare_face": "each element's outermost atom lies at a depth of 0.0 Å for Ti, 1.1 Å for N and 9.4 Å for Al", "bare_work_function_eV": 4.89}, "film": {"formula": "ScGe", "space_group": "Cmcm", "lattice_lengths_A": [4.009, 10.064, 3.758], "face": "(001)", "cells_in_the_ending": 1, "outer_planes_before_relaxing": "ScGe, ScGe at 1.9 Å", "on_the_relaxed_bare_face": "each element's outermost atom lies at a depth of 0.0 Å for Ge and 0.2 Å for Sc", "note": "The lattice lengths are the unstrained crystal's, and the bare levels the strained film's.", "bare_work_function_eV": 3.74}, "fit": "3 cells of ScGe(001) on 8 of AlTi₄N₃(0001), with [3-10] along [5-4-10], in 61.5 Å² and 106 atoms; the film is strained by +2.5% and −0.9% in the plane and +0.2% along its normal", "values": {"work_of_separation_J_per_m2": 3.36, "shortest_distance_across_A": 2.59, "contact_potential_eV": -1.14}, "standard_errors": {}, "definitions": {"work_of_separation_J_per_m2": "The energy to part the interface into two relaxed slabs, with the film still strained.", "shortest_distance_across_A": "The shortest distance between an atom of the substrate and one of the film.", "contact_potential_eV": "The film's work function less the substrate's, on the bare faces that join."}, "search": ["the learned potential PET-MAD, with D3's dispersion, relaxed 32 placings of 2 pairs of endings, and has a work of separation of 3.73 J/m² for this one", "AlTi₄N₃ ends, before relaxing and in one cell of its face, in Ti, N at 1.2 Å, Ti at 2.4 Å", "ScGe ends, before relaxing and in one cell of its face, in ScGe, ScGe at 1.9 Å"], "other_endings": ["in the same DFT with AlTi₄N₃ ending in Al, Ti at 2.2 Å, which ranks 1.20 J/m² behind: contact potential −0.28 eV and work of separation 2.15 J/m², with a bare work function of 4.02 eV for AlTi₄N₃ and Ge–Al nearest across (its joined cell's furthest atom, of Ge, moved 0.34 Å)"], "bonding": "shortest distance across 2.59 Å (Ge–Ti, the film's atom first); contacts within 1.17 times their covalent radii and 0.7 Å of both atoms' shortest: Ge–Ti 14.6 per nm² at 2.59–2.95 Å, Sc–Ti 13.0 per nm² at 2.87–3.50 Å", "structure": {"cell_A": [[-1.489, 7.738, 0.0], [-7.446, -2.579, 0.0], [0.0, 0.0, 38.4]], "symbols": "Al Ti N Ti N Ti N Ti Al Ti N Ti N Ti N Ti Al Ti N Ti N Ti N Ti Al Ti N Ti N Ti N Ti Al Ti N Ti N Ti N Ti Al Ti N Ti N Ti N Ti Al Ti N Ti N Ti N Ti Al Ti N Ti N Ti N Ti Sc Ge Sc Ge Sc Ge Sc Ge Sc Ge Sc Ge Sc Ge Sc Ge Sc Ge Sc Ge Sc Ge Sc Ge Sc Ge Sc Ge Sc Ge Sc Ge Sc Ge Sc Ge Sc Ge Sc Ge Sc Ge", "substrate_atoms": 64, "positions_from_the_learned_potential_A": [[-4.47, 0.86, 7.65], [-5.96, -0.0, 9.87], [-5.96, 1.72, 11.02], [-4.47, 0.86, 12.22], [-5.97, -0.01, 13.46], [-5.97, 1.7, 14.7], [-4.48, 0.86, 15.88], [-5.96, -0.02, 17.11], [-5.96, 3.43, 7.65], [-7.45, 2.58, 9.87], [-7.45, 4.3, 11.02], [-5.96, 3.44, 12.22], [-7.45, 2.58, 13.46], [-7.48, 4.32, 14.72], [-5.95, 3.43, 15.85], [-7.42, 2.6, 16.99], [-1.49, 0.86, 7.65], [-2.98, -0.0, 9.87], [-2.98, 1.72, 11.02], [-1.5, 0.86, 12.22], [-2.98, -0.01, 13.46], [-2.97, 1.71, 14.7], [-1.49, 0.85, 15.96], [-3.02, -0.02, 17.01], [-2.98, 3.43, 7.65], [-4.47, 2.58, 9.87], [-4.47, 4.3, 11.02], [-2.99, 3.44, 12.22], [-4.46, 2.57, 13.45], [-4.47, 4.3, 14.69], [-2.98, 3.44, 15.87], [-4.44, 2.56, 16.98], [-4.47, 6.01, 7.65], [-5.96, 5.16, 9.87], [-4.47, -0.86, 11.02], [-4.47, 6.02, 12.22], [-5.96, 5.16, 13.45], [-4.49, -0.86, 14.72], [-4.47, 6.01, 15.89], [-5.93, 5.1, 17.01], [-5.96, -1.72, 7.65], [-0.0, -0.0, 9.87], [-7.45, -0.86, 11.02], [-5.96, -1.72, 12.22], [-0.01, 0.0, 13.46], [-7.45, -0.88, 14.75], [-5.97, -1.73, 15.96], [-0.05, 0.02, 17.25], [-7.45, 0.86, 7.65], [-1.49, 2.58, 9.87], [-1.49, 4.3, 11.02], [-7.45, 0.86, 12.22], [-1.48, 2.58, 13.46], [-1.49, 4.3, 14.71], [-7.44, 0.86, 15.92], [-1.51, 2.61, 17.04], [-1.49, 6.01, 7.65], [-2.98, 5.16, 9.87], [-2.98, 6.88, 11.02], [-1.5, 6.02, 12.22], [-2.97, 5.16, 13.46], [-2.97, 6.89, 14.72], [-1.5, 6.04, 15.93], [-2.95, 5.15, 17.03], [-3.05, 1.57, 30.58], [-5.76, 3.14, 30.75], [-4.13, 4.49, 28.81], [-1.65, 3.06, 28.76], [-3.05, 1.57, 26.86], [-5.48, 2.98, 26.87], [-4.04, 4.44, 25.0], [-1.61, 3.02, 25.0], [-3.05, 1.57, 23.16], [-5.47, 2.98, 23.09], [-4.11, 4.49, 21.14], [-1.67, 3.03, 21.34], [-3.09, 1.62, 19.51], [-5.81, 3.13, 19.14], [-1.06, 5.01, 30.58], [-3.77, 6.58, 30.75], [-0.65, 0.19, 28.81], [-7.12, 3.92, 28.76], [-1.07, 5.01, 26.86], [-3.49, 6.42, 26.87], [-0.57, 0.14, 25.0], [-7.07, 3.88, 25.0], [-1.05, 5.0, 23.14], [-3.48, 6.4, 23.11], [-0.61, 0.17, 21.24], [-7.11, 3.91, 21.27], [-1.21, 4.96, 19.56], [-3.49, 6.6, 19.16], [-6.52, 5.87, 30.58], [-7.75, -0.3, 30.75], [-6.11, 1.05, 28.81], [-3.64, -0.38, 28.76], [-6.53, 5.87, 26.86], [-7.46, -0.46, 26.87], [-6.03, 1.0, 25.0], [-3.59, -0.42, 25.0], [-6.51, 5.86, 23.14], [-7.44, -0.47, 23.12], [-6.1, 1.03, 21.18], [-3.62, -0.35, 21.33], [-5.12, -1.71, 19.6], [-7.57, -0.52, 19.2]], "relaxed_positions_A": [[-4.47, 0.86, 7.65], [-5.96, -0.0, 9.87], [-5.96, 1.72, 11.02], [-4.47, 0.86, 12.22], [-5.97, -0.0, 13.46], [-5.98, 1.72, 14.71], [-4.5, 0.86, 15.9], [-5.97, -0.02, 17.08], [-5.96, 3.43, 7.65], [-7.45, 2.58, 9.87], [-7.45, 4.3, 11.02], [-5.96, 3.44, 12.22], [-7.46, 2.59, 13.46], [-7.48, 4.31, 14.73], [-5.97, 3.44, 15.88], [-7.43, 2.59, 17.03], [-1.49, 0.86, 7.65], [-2.98, -0.0, 9.87], [-2.98, 1.72, 11.02], [-1.5, 0.86, 12.22], [-2.99, -0.0, 13.46], [-2.99, 1.72, 14.7], [-1.5, 0.86, 15.97], [-3.04, -0.0, 17.02], [-2.98, 3.43, 7.65], [-4.47, 2.58, 9.87], [-4.47, 4.3, 11.02], [-2.99, 3.44, 12.22], [-4.48, 2.58, 13.45], [-4.49, 4.31, 14.7], [-3.0, 3.45, 15.9], [-4.46, 2.57, 17.01], [-4.47, 6.01, 7.65], [-5.96, 5.16, 9.87], [-4.47, -0.86, 11.02], [-4.47, 6.02, 12.22], [-5.98, 5.16, 13.46], [-4.48, -0.86, 14.72], [-4.47, 6.01, 15.92], [-5.95, 5.13, 17.04], [-5.96, -1.72, 7.65], [-0.0, -0.0, 9.87], [-7.45, -0.86, 11.02], [-5.96, -1.72, 12.22], [-0.01, 0.0, 13.47], [-7.47, -0.86, 14.74], [-5.98, -1.73, 15.95], [-0.06, 0.02, 17.22], [-7.45, 0.86, 7.65], [-1.49, 2.58, 9.87], [-1.49, 4.3, 11.02], [-7.45, 0.86, 12.22], [-1.5, 2.58, 13.46], [-1.5, 4.3, 14.71], [-7.44, 0.85, 15.93], [-1.53, 2.62, 17.03], [-1.49, 6.01, 7.65], [-2.98, 5.16, 9.87], [-2.98, 6.88, 11.02], [-1.5, 6.02, 12.22], [-2.99, 5.16, 13.46], [-2.99, 6.89, 14.74], [-1.5, 6.04, 15.95], [-2.97, 5.16, 17.07], [-3.07, 1.7, 30.65], [-5.78, 3.27, 30.82], [-4.15, 4.61, 28.87], [-1.68, 3.18, 28.82], [-3.07, 1.7, 26.92], [-5.5, 3.1, 26.93], [-4.07, 4.57, 25.06], [-1.63, 3.15, 25.06], [-3.04, 1.68, 23.2], [-5.46, 3.08, 23.13], [-4.14, 4.59, 21.12], [-1.65, 3.14, 21.36], [-3.03, 1.68, 19.5], [-5.86, 3.33, 19.13], [-1.08, 5.14, 30.65], [-3.8, 6.71, 30.82], [-0.67, 0.31, 28.87], [-7.14, 4.04, 28.82], [-1.09, 5.14, 26.92], [-3.51, 6.54, 26.93], [-0.59, 0.27, 25.06], [-7.09, 4.01, 25.06], [-1.05, 5.1, 23.18], [-3.5, 6.5, 23.17], [-0.6, 0.27, 21.32], [-7.12, 4.03, 21.33], [-1.24, 5.12, 19.61], [-3.49, 6.71, 19.17], [-6.54, 6.0, 30.65], [-7.77, -0.17, 30.82], [-6.14, 1.17, 28.87], [-3.66, -0.26, 28.82], [-6.55, 6.0, 26.92], [-7.48, -0.34, 26.93], [-6.05, 1.13, 25.06], [-3.61, -0.29, 25.06], [-6.5, 5.98, 23.18], [-7.44, -0.33, 23.17], [-6.1, 1.18, 21.14], [-3.61, -0.25, 21.36], [-5.15, -1.59, 19.63], [-7.6, -0.42, 19.18]], "largest_force_eV_per_A": 0.075}, "run_times": ["structure search with the learned potential PET-MAD and D3 (106 atoms): 84 s on 16 vCPUs (AMD EPYC).", "r²SCAN+rVV10 relaxation of a slab in our DFT code, 5 runs (42 to 106 atoms): 41 to 238 s each on 16 vCPUs (AMD EPYC, Intel Xeon).", "r²SCAN+rVV10 single point of a slab in our DFT code, 5 runs (42 to 106 atoms): 53 to 187 s each on 16 vCPUs (Intel Xeon)."]}